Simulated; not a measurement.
{"formula": "Cs2Ca(TeO3)2", "space_group": "R-3m", "property": "electric field gradients and quadrupole couplings", "method": {"name": "r²SCAN", "program": "dft", "known_error": "In our tests on 74 crystals, 83 quadrupole couplings of various elements lay typically 10% from the measured ones, and within 25% four times in five, though small ones can be far off."}, "notes": ["The gradients are for atoms at rest. Vzz is the tensor's principal value of largest size. A coupling is the size of eQVzz/h, for the isotope's tabulated quadrupole moment Q (Stone, IAEA, INDC(NDS)-0833, 2021).", "Spin–orbit coupling is left out, which can move the gradients at and beside Te. In our tests it moved some heavy elements' by next to nothing, and Bi's in Bi₂Se₃ by over half.", "The remaining notes are on the crystal's structure and ground state.", "The gap in r²SCAN is typically 20 to 30% too narrow, by our tests."], "structure": {"cell": {"a": 6.153, "c": 21.016}, "sites": [["Cs", "6c", 0, 0, 0.1907], ["Ca", "3a", 0, 0, 0], ["Te", "6c", 0, 0, 0.3669], ["O", "18h", 0.1581, 0.8419, 0.5951]], "relaxed_in": "r²SCAN", "starting_structure": "a calculated one, made by putting other elements into a structure from the Materials Project or the Crystallography Open Database and relaxing it with the learned potential PET-OMat"}, "values": {"sites": {"Cs": {"Vzz_1e21_V_per_m2": -5.61, "asymmetry": 0.0, "isotope": "133Cs", "quadrupole_coupling_size_MHz": 0.465, "highest_NQR_line_MHz": 0.1}, "Ca": {"Vzz_1e21_V_per_m2": -0.98, "asymmetry": 0.0, "isotope": "43Ca", "quadrupole_coupling_size_MHz": 0.972, "highest_NQR_line_MHz": 0.208}, "Te": {"Vzz_1e21_V_per_m2": -38.6, "asymmetry": 0.0}, "O": {"Vzz_1e21_V_per_m2": 10.2, "asymmetry": 0.11, "Vzz_axis": "towards a neighbouring Te", "isotope": "17O", "quadrupole_coupling_size_MHz": 6.34, "highest_NQR_line_MHz": 1.9}}}, "ground_state": {"method": "r²SCAN", "program": "dft", "energy_above_hull_meV_per_atom": 7, "magnetic_order": "none"}, "notes_on_the_results": {"notes": ["Among the atoms of O, Vzz lies along 3 different directions.", "By Löwdin's projections, O's p orbital along the axis of Vzz holds 1.46 electrons, and the two across it 1.77 each on average. These counts move charge from anions to cations, so they compare only between sites with like neighbours, and to about 0.03 electron. In our tests such counts followed large changes of a gradient, but not always those of about 10%."]}, "run_times": {"this_property": ["r²SCAN single point with electric field gradients (11 atoms, 196 k-points): 21 s on 4 vCPUs (Intel Xeon).", "r²SCAN single point (11 atoms, 196 k-points): 21 s on 4 vCPUs (Intel Xeon).", "Together these used 2.8 vCPU-minutes."]}}